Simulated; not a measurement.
{"formula": "Bi4HgS7", "space_group": "Cm", "property": "refractive index and optical absorption", "method": {"name": "r²SCAN+rVV10 by independent particles, moved to HSE06's gap, without excitons, local fields, phonons or spin–orbit coupling", "program": "dft", "known_error": "In our test on PbTe, whose gap spin–orbit coupling nearly closes, this method falsely made it a solar cell of 28% efficiency."}, "notes": ["If p, d or f levels of Bi and Hg form a band edge, spin–orbit coupling mixes them, which can brighten a weak or forbidden transition, though not one that parity forbids, and can shrink the spread between polarisations.", "The onsets share the error of HSE06's gap. In our tests on 56 compounds of Tl, Pb or Bi, HSE06 without spin–orbit coupling missed the measured gap by 0.5 eV on average, and was usually too wide.", "Coordinates of k are in the reciprocal axes of the conventional cell.", "The remaining notes are on the crystal's structure and ground state.", "The ground state's two gaps alone don't show whether spin–orbit coupling has inverted the bands.", "Without spin–orbit coupling, the gap in r²SCAN+rVV10 of a compound of Pb, Bi or Po can be far wider than the real one, as it is in PbTe and Bi₂Te₃.", "With spin–orbit coupling a gap in r²SCAN+rVV10 is usually too narrow, unless the bands are inverted, so it needn't be nearer the real one than the gap without."], "caution": "Some of these results are doubtful; see the notes after them.", "structure": {"cell": {"a": 13.581, "b": 4.012, "c": 11.691, "beta": 107.56}, "sites": [["Bi", "2a", 0, 0, 0], ["Bi", "2a", 0.1531, 0, 0.4322], ["Bi", "2a", 0.3137, 0, 0.1582], ["Bi", "2a", 0.6711, 0, 0.7432], ["Hg", "2a", 0.9065, 0, 0.5674], ["S", "2a", 0.0319, 0, 0.7636], ["S", "2a", 0.2751, 0, 0.6532], ["S", "2a", 0.3458, 0, 0.9463], ["S", "2a", 0.5506, 0, 0.5171], ["S", "2a", 0.6556, 0, 0.0513], ["S", "2a", 0.7796, 0, 0.3744], ["S", "2a", 0.9612, 0, 0.2143]], "relaxed_in": "r²SCAN+rVV10", "starting_structure": "a calculated one from the Alexandria database"}, "values": {"refractive_index_at_long_wavelengths": 3.4, "electronic_permittivity": 11.5, "refractive_index_at_589_nm": 4.2, "refractive_index_at_589_nm_by_polarisation": {"perpendicular to the ab plane": 3.85, "along a": 4.24, "along b": 4.47}, "birefringence_at_long_wavelengths": 0.299, "birefringence_at_589_nm": 0.626, "abbe_number": null, "onset_of_direct_absorption_at_1_per_μm_eV": 2.01, "onset_above_band_gap_eV": 0.54, "onset_of_direct_absorption_at_10_per_μm_eV": 2.38, "direct_absorption_at_589_nm_per_μm": 1.9, "efficiency_of_an_ideal_solar_cell_0.5_μm_thick_by_direct_absorption_percent": 17.1}, "ground_state": {"method": "r²SCAN+rVV10", "program": "dft", "energy_above_hull_meV_per_atom": 24, "magnetic_order": "none"}, "notes_on_the_results": {"notes": ["Spin–orbit coupling takes much of HSE06's gap, so this spectrum, which lacks it, may be far from the real one.", "Every transition is moved up by 0.35 eV, which makes the least direct gap 1.50 eV, as in HSE06. The band gap in HSE06 is 1.47 eV, and without phonons nothing is absorbed between the two.", "The transition across r²SCAN+rVV10's least direct gap, at the zone-boundary point k = (1, 0, −0.5), is weak: its Kane energy 2|p|²/m is 0.05 eV, as a mean over polarisations. The first transition at that point whose mean Kane energy is 1 eV or more lies 0.39 eV higher.", "Direct absorption that is under 1 per μm, but can still matter in a thick piece, begins at the least direct gap of 1.50 eV.", "Some polarisation reaches 1 per μm at 1.92 eV, and at 2.24 eV all of them do, a spread of 0.32 eV. The first polarisation lies at 4° from a and the last at 7° from c, 83° apart.", "Up to 8 eV, the mean ε₂, smoothed by 0.1 eV, has a peak of 22 at 3.6 eV.", "Light of 589 nm lies above the direct gap, so the index there is the real part of a complex one, which we haven't tested and which can change fast with the wavelength. The mean index rises by 0.7525 from 656 to 486 nm, for an Abbe number of 4.3, which doesn't count, since the crystal absorbs at or near those wavelengths.", "Sunlight (AM1.5G) offers 29.9 mA/cm² above the band gap of 1.47 eV, of which a film 500 nm thick on a mirror, with no reflection at its front, absorbs 16.0. With only the radiative loss of a perfect absorber with that gap, a film's efficiency would be 17.1%.", "Spin–orbit coupling, which is left out, narrows the least direct gap by 0.67 eV, and may move the onsets by as much. The absorption at 589 nm could then be much stronger. A solar cell's efficiency could be far from this one."]}, "run_times": {"this_property": ["HSE06 single point with band energies (12 atoms, 60 k-points, bands at 6 k-points): 56 s on 16 vCPUs (Intel Xeon).", "r²SCAN+rVV10 single point with independent-particle optics (12 atoms, 81 k-points, 117 bands, k·p interpolation between the k-points): 2.4 min on 4 vCPUs (Intel Xeon).", "r²SCAN+rVV10 single point with independent-particle optics (12 atoms, 81 k-points, 1 k-point for the optics, 19 empty bands): 87 s on 4 vCPUs (Intel Xeon).", "Together these used 30 vCPU-minutes."]}}